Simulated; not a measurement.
{"formula": "ZnWO4", "space_group": "C2/c", "property": "relaxed structure and formation energy", "method": {"name": "r²SCAN+rVV10", "program": "dft", "known_error": "On layered crystals in our tests, it missed measured formation enthalpies by 0.08 eV per atom and volumes by 1.9% on average. Its competing phases and elements may have used any of our builds. Put on one zero, their energies agreed within 0.13 meV per atom in nine of ten, but about one magnetic run in fifty ended in another state."}, "notes": ["A learned potential took the relaxation's first steps, and DFT finished it. No distortion of lower symmetry was looked for, except any that an order of spins or orbitals brings, so the crystal may be unstable against one.", "The values with spin–orbit coupling rest on a further run, with no atom moved. All the others leave it out.", "The hull is built from a list of measured and predicted phases of these elements, in the same method. Most of those were relaxed by a learned potential and then loosely by DFT, which in a few left the potential's cell as it was.", "In our tests the cohesive energies of 22 transition metals missed by 0.4 eV per atom on average, and a compound carries its elements' errors in proportion.", "A label such as O1 counts that element's sites, in the structure's order.", "The formation energy is relative to hcp Zn, bcc W and O₂ molecules.", "In a wide-gap oxide of Ti, V, Nb, Ta, Mo or W, the gap in r²SCAN+rVV10 is typically 0 to 15% below the measured edge of absorption, by our tests."], "values": {"formation_energy_eV_per_atom": -2.117, "energy_above_hull_meV_per_atom": 67, "cohesive_energy_eV_per_atom": 5.7, "band_gap_eV": 3.52, "gap_is_direct": false, "least_direct_gap_eV": 3.9, "density_g_per_cm3": 7.36, "volume_Å3_per_atom": 11.77, "magnetic_order": "none", "formation_energy_with_spin_orbit_eV_per_atom": -2.108, "band_gap_with_spin_orbit_eV": 3.51, "least_direct_gap_with_spin_orbit_eV": 3.87, "dimensions_of_bonding": 2, "is_polar": false, "nearest_neighbours_Å": {"W–O": 1.77, "Zn–O": 1.94}, "neighbours": {"Zn": "6 O (2 at 1.94, 2 at 1.99 and 2 at 2.70 Å) [2 more O at 3.12 Å]", "W": "6 O (2 at 1.77, 2 at 1.89 and 2 at 2.21 Å) [WO₆ octahedron, uneven bonds, angles 74 to 106°]", "O1": "2 W at 1.89 and 2.21 Å and 2 Zn at 1.99 and 2.70 Å", "O2": "1 W at 1.77 Å and 1 Zn at 1.94 Å (W–O–Zn 121°)"}, "shortest_distances_of_other_pairs_Å": {"Zn–W": 3.23, "W–W": 3.28, "Zn–Zn": 3.79}, "lowest_mixture_of_other_formulas": [{"formula": "WO3", "space_group": "P-1", "share_of_atoms": 0.667, "formation_energy_eV_per_atom": -2.332, "structure_is_from": "the Materials Project"}, {"formula": "ZnO", "space_group": "P6_3mc", "share_of_atoms": 0.333, "formation_energy_eV_per_atom": -1.665, "structure_is_from": "the Materials Project"}], "energy_above_that_mixture_meV_per_atom": -8}, "measured": ["Measured on ZnWO4 (P2/c): density 7.8 g/cm³ (experimental density).", "Measured on ZnWO4 (wolframite, P2/c): density 7.872 g/cm³ (298 K, X-ray diffraction).", "Measured on ZnWO4 (monoclinic, P2/c): formation enthalpy -1230.9 kJ/mol (298 K).", "Measured on ZnWO4 (P2/c): formation enthalpy -1235 kJ/mol, or -2.134 eV/atom (298 K).", "Measured on ZnWO4 (monoclinic, P2/c): formation enthalpy -1273.8 kJ/mol (298 K).", "Measured on ZnWO4 (P2/c): volume 11.03 Å³/atom (diffraction).", "Measured on ZnWO4 (P2/c): volume 11.07 Å³/atom (293 K, diffraction)."], "structure": {"cell": {"a": 6.424, "b": 12.383, "c": 4.757, "beta": 131.7}, "sites": [["Zn", "4e", 0, 0.119, 0.25], ["W", "4e", 0, 0.5914, 0.25], ["O", "8f", 0.2251, 0.4551, 0.2557], ["O", "8f", 0.2282, 0.3222, 0.7672]], "relaxed_in": "r²SCAN+rVV10", "before_relaxation": {"source": "a calculated one from the Alexandria database", "space_group": "C2/c", "cell": {"a": 6.52, "b": 13.774, "c": 4.882, "beta": 131.69}, "sites": [["Zn", "4e", 0, 0.1115, 0.25], ["W", "4e", 0, 0.5802, 0.25], ["O", "8f", 0.2196, 0.4576, 0.2612], ["O", "8f", 0.2391, 0.3384, 0.7919]]}}, "notes_on_the_results": {"notes": ["Through its 6 O, Zn shares edges with 2 Zn and 4 W, and corners with 2 W. Through its 6 O, W shares edges with 4 Zn and 2 W, and corners with 2 Zn.", "The strongest bonds, judged by their lengths, form layers, and the shortest contact between those is O–O at 2.71 Å.", "The crystal lies 67 meV per atom above another structure of this formula, a measured one (COD 1520641) in space group P2/c. That structure has a formation energy of −2.184 eV per atom and 10.8 Å³ per atom, and is listed with 12 atoms in its primitive cell. On its own mesh of k-points, that structure's gap is 3.3 eV in r²SCAN+rVV10.", "No moments survive from a start with parallel spins.", "The band gap is indirect, from a point near k = (0.55, 0.99, −0.36) to Γ. The least direct gap lies at a point near k = (0.28, 0, −0.06). Here k is in the reciprocal axes of the conventional cell."]}, "run_times": {"relaxation_and_ground_state": ["The learned potential PET-MAD, first guess at the structure, which DFT may not use (12 atoms): 10 s on 4 vCPUs (AMD EPYC).", "r²SCAN+rVV10 single point, 2 runs (12 atoms): 5 s (45 k-points) and 9 s (60 k-points, spin-polarised) on 4 vCPUs (AMD EPYC).", "r²SCAN+rVV10 relaxation, 2 runs (12 atoms): 8 s (252 k-points, 2 steps) and 14 s (60 k-points, 10 steps) on 16 vCPUs.", "r²SCAN+rVV10 single point with band energies (12 atoms, 75 k-points, bands at 142 k-points): 6 s on 16 vCPUs (AMD EPYC).", "r²SCAN+rVV10 single point with band energies, 2 runs (12 atoms, 75 k-points, bands at 30 k-points): 9 to 11 s each on 4 vCPUs (AMD EPYC).", "r²SCAN+rVV10+SOC single point with band energies (12 atoms, 45 k-points, bands at 14 k-points): 8 s on 16 vCPUs (AMD EPYC).", "Together these used 13 vCPU-minutes."]}}